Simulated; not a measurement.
{"formula": "NaNiAlF6", "space_group": "P4_2nm", "property": "magnetic ground state among collinear orders", "method": {"name": "r²SCAN+U (U = 2.4 eV on Ni)", "program": "dft", "known_error": "On oxides and halides with a U in our tests, it told rightly whether a magnet has a net moment or is an antiferromagnet in 158 of 184, missed measured ordered moments by 0.3 μB on average, and gave an order to 10 of 11 that really have none. Its competing phases and elements may have used any of our builds. Put on one zero, their energies agreed within 0.13 meV per atom in nine of ten, but about one magnetic run in fifty ended in another state."}, "notes": ["The moments are spins alone, and a site's is that within a sphere whose radius is about 0.4 of its atom's shortest bond.", "In our tests on five chlorides and bromides, the gap in r²SCAN with a U was up to 1.5 eV too narrow. We have tested no fluoride, whose gap may be several eV too narrow."], "caution": "Some of these results are doubtful; see the notes after them.", "structure": {"cell": {"a": 4.691, "c": 9.097}, "sites": [["Na", "2a", 0, 0, 0], ["Ni", "2a", 0, 0, 0.3283], ["Al", "2a", 0, 0, 0.6657], ["F", "4c", 0.1763, 0.1763, 0.512], ["F", "4c", 0.1972, 0.1972, 0.8046], ["F", "4c", 0.2259, 0.2259, 0.1769]], "relaxed_in": "r²SCAN+U (U = 2.4 eV on Ni)", "starting_structure": "a calculated one from the Alexandria database"}, "values": {"magnetic_order": "antiferromagnetic", "kind_of_order_is_decided_in_this_method": false, "net_moment_μB_per_formula_unit": 0.0, "site_moments_μB": {"Ni": [1.77, -1.77]}, "list_of_orders": [{"order": "the ground state's order (spins opposed in half of the Ni–Ni pairs at 4.69 Å and half at 5.63 Å)", "energy_meV_per_magnetic_atom": -0.3}, {"order": "parallel spins", "energy_meV_per_magnetic_atom": 0}, {"order": "spins opposed in all of the Ni–Ni pairs at 4.69 Å and half at 5.63 Å", "energy_meV_per_magnetic_atom": 0.0}, {"order": "spins opposed in none of the Ni–Ni pairs at 4.69 Å and half at 5.63 Å", "energy_meV_per_magnetic_atom": 0.1}]}, "ground_state": {"method": "r²SCAN+U", "program": "dft", "energy_above_hull_meV_per_atom": 27}, "notes_on_the_results": {"notes": ["By their coarse meshes of k-points, the list's energies can be several meV off.", "The lowest orders that were compared lie within 1 meV per magnetic atom of each other, so in this method the crystal would order only below about 10 K, if at all, unless other pairs of spins couple more strongly.", "The magnetic order is undecided, since the lowest states are too close to rank with confidence. One of them has a net moment of 2.0 μB per formula unit, and the values are for another. Spins are opposed in half of the Ni–Ni pairs at 4.69 Å and in half at 5.63 Å. The spins form (100) layers 2.3 Å apart, two up and two down.", "This is the lowest state found from eight collinear starts. The list's distances and energies, per Ni, are from rougher runs with fewer k-points, on the structure relaxed from parallel spins. With the full k-points, and relaxed only where that promised a gain, this state lies 0.3 meV per Ni below parallel spins. Relaxing this order promised next to no gain, so its structure is the one to which the parallel start relaxed. The gap depends on the order: in r²SCAN+U and on the same k-points, another state, with a net moment of 2.0 μB per formula unit, has a gap that is 0.12 eV narrower. The list leaves out further states, from +0.2 up."]}}